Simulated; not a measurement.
{"formula": "Cu2GeSe3", "space_group": "Imm2", "property": "core-level shift in X-ray photoemission", "of": {"line": "Se 3d", "reference": "2H-NbSe₂, in space group 194"}, "method": {"name": "r²SCAN without spin–orbit coupling, with a core electron lifted to the Fermi level on one atom in a supercell of 48 atoms, and the valence electrons relaxed (ΔSCF). Our own script subtracts the reference crystal's result", "program": "VASP 6.6.1", "known_error": "In our tests on 43 lines of metals it missed the measured shifts by 0.3 eV on average, and Pd's and Pt's in intermetallics were about 0.6 too high."}, "notes": ["The sites of Se are numbered as the structure lists them, and a value without a site is the mean over its atoms.", "A positive shift is a higher binding energy than the reference's. The initial-state part is from the level's depth in the ground state, and the screening part is positive where the hole is screened less well than in the reference. Satellites, vibrations and surfaces are left out.", "The level's depth is from the crystal's own cell, and the screening part from two runs of the supercell with the same settings, with the hole and without. There the hole's atom is a species of its own, and the others may have softer PAW files.", "The reference was calculated at its measured structure.", "The remaining notes are on the crystal's structure and ground state.", "r²SCAN puts Cu's and Ag's filled d levels too high, so such a compound's gap is typically 0.6 to 1.1 eV too narrow, and can close."], "values": {"binding_energy_from_the_fermi_level_eV": 54.47, "binding_energy_shift_eV": 1.37, "initial_state_part_eV": 1.17, "screening_part_eV": 0.21, "binding_energy_from_the_fermi_level_by_site_eV": {"Se1": 54.69, "Se2": 54.37}, "binding_energy_shift_by_site_eV": {"Se1": 1.59, "Se2": 1.27}, "initial_state_part_by_site_eV": {"Se1": 1.51, "Se2": 0.99}, "screening_part_by_site_eV": {"Se1": 0.07, "Se2": 0.28}, "counted_from": "the Fermi level", "reference_counted_from": "the Fermi level"}, "structure": {"cell": {"a": 3.986, "b": 11.727, "c": 5.537}, "sites": [["Cu", "4d", 0, 0.3327, 0], ["Ge", "2a", 0, 0, 0.0293], ["Se", "2b", 0, 0.5, 0.255], ["Se", "4d", 0, 0.1699, 0.2629]], "relaxed_in": "r²SCAN", "starting_structure": "a calculated one from the Materials Project"}, "ground_state": {"method": "r²SCAN", "program": "our DFT code", "energy_above_hull_meV_per_atom": 12, "magnetic_order": "none"}, "run_times": {"this_property": ["VASP, r²SCAN ground state with its core levels, 2 runs (6 atoms): 56 s (784 k-points) and 68 s (648 k-points) on 16 vCPUs.", "VASP, r²SCAN ΔSCF core-level binding energy from a ground state and a core-hole run, 3 runs: from 10 min to 12 min (both of those: 48 atoms, 36 k-points) on 16 vCPUs (AMD EPYC), summing to 33 min.", "Together these used 9.5 vCPU-hours.", "Its runs, timed or not, include those on its reference."]}}